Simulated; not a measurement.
{"formula": "Ag2IrF7", "space_group": "C2/c", "property": "refractive index and optical absorption", "method": {"name": "r²SCAN by independent particles, moved to HSE06's gap, without excitons, local fields, phonons or spin–orbit coupling", "program": "dft", "known_error": "In our tests on 54 crystals with direct gaps over 1.2 eV, it missed the refractive index measured below the gap by 3% on average, while Abbe numbers were about a quarter too high, and absorption near the edge was often only half the measured."}, "notes": ["If this gap lies between the filled and the empty d levels of Ir, excitations within that shell can absorb light far below it.", "The onsets share the error of HSE06's gap. We have no test on such crystals, and in our tests on nine compounds of Pd, Pt or Ir without moments, none an oxide, fluoride or chloride, HSE06 missed the measured gap by 0.3 eV on average, either way.", "Coordinates of k are in the reciprocal axes of the conventional cell.", "The remaining notes are on the crystal's structure and ground state.", "r²SCAN puts Cu's and Ag's filled d levels too high, so such a compound's gap is typically 1 to 2 eV too narrow, and can close."], "caution": "Some of these results are doubtful; see the notes after them.", "structure": {"cell": {"a": 13.072, "b": 6.235, "c": 9.018, "beta": 131.13}, "sites": [["Ag", "8f", 0.1931, 0.0799, 0.2747], ["Ir", "4e", 0, 0.6238, 0.25], ["F", "4e", 0, 0.9335, 0.25], ["F", "8f", 0.0944, 0.3537, 0.0314], ["F", "8f", 0.1178, 0.3688, 0.361], ["F", "8f", 0.1594, 0.3005, 0.7852]], "relaxed_in": "r²SCAN", "starting_structure": "a calculated one from the Alexandria database"}, "values": {"refractive_index_at_long_wavelengths": 1.94, "electronic_permittivity": 3.79, "refractive_index_at_589_nm": 2.09, "refractive_index_at_589_nm_by_polarisation": {"nearly perpendicular to the ab plane": 1.87, "along b": 2.15, "at 3° from a": 2.25}, "birefringence_at_long_wavelengths": 0.245, "birefringence_at_589_nm": 0.388, "abbe_number": null, "onset_of_direct_absorption_at_1_per_μm_eV": 2.57, "onset_above_band_gap_eV": 0.04, "onset_of_direct_absorption_at_10_per_μm_eV": 3.15, "direct_absorption_at_589_nm_per_μm": 0, "efficiency_of_an_ideal_solar_cell_0.5_μm_thick_by_direct_absorption_percent": 10.8}, "ground_state": {"method": "r²SCAN", "program": "dft", "energy_above_hull_meV_per_atom": 70, "magnetic_order": "none"}, "notes_on_the_results": {"notes": ["Every transition is moved up by 1.35 eV, which makes the least direct gap 2.57 eV, as in HSE06. The band gap in HSE06 is 2.54 eV, and without phonons nothing is absorbed between the two.", "The transition across r²SCAN's least direct gap, at a point near k = (0.23, 0, 0.13), is forbidden or nearly so: its Kane energy 2|p|²/m is under 0.01 eV. No transition at that point up to 3.0 eV higher has a mean Kane energy of 1 eV.", "Some polarisation reaches 1 per μm at 2.57 eV, and at 2.74 eV all of them do, a spread of 0.17 eV. The first polarisation lies along a and the last nearly perpendicular to the ab plane, 87° apart.", "Up to 10 eV, the mean ε₂, smoothed by 0.1 eV, has 6 peaks, of which the lowest in energy and the most prominent are 3.6 at 3.4 eV, 2.5 at 4.4 eV, 4.1 at 8.2 eV and 3.5 at 9.9 eV.", "The mean index rises by 0.2541 from 656 to 486 nm, for an Abbe number of 4.3, which doesn't count, since the crystal absorbs at or near those wavelengths.", "The mean indices, the absorption, its onsets and the efficiency are from n and k averaged over the three principal polarisations, whose permittivities are the eigenvalues of the complex tensor. The electronic permittivity is the mean of those eigenvalues in the static limit, and so needn't be the mean index squared.", "Sunlight (AM1.5G) offers 5.7 mA/cm² above the band gap of 2.54 eV, of which a film 500 nm thick on a mirror, with no reflection at its front, absorbs 5.2. With only the radiative loss of a perfect absorber with that gap, a film's efficiency would be 10.8%. That is as uncertain as the absorption near the edge.", "The shift exceeds the gap that it corrects, so the strength of the absorption near the edge is uncertain. If p, d or f levels of Ir form a band edge, spin–orbit coupling mixes them, which can brighten a weak or forbidden transition, though not one that parity forbids, and can shrink the spread between polarisations."]}, "run_times": {"this_property": ["HSE06 single point with band energies (20 atoms, 75 k-points, bands at 9 k-points): 33 s on 16 vCPUs (AMD EPYC).", "r²SCAN single point with independent-particle optics (20 atoms, 60 k-points, 30-point k-mesh for the optics, 174 bands, k·p interpolation between the k-points): 99 s on 4 vCPUs (AMD EPYC).", "r²SCAN single point with independent-particle optics (20 atoms, 60 k-points, 1 k-point for the optics, 36 empty bands): 29 s on 4 vCPUs (AMD EPYC).", "Together these used 17 vCPU-minutes."]}}